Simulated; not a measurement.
{"formula": "ZnInGaTe4", "space_group": "I-4", "property": "band gap", "method": {"name": "HSE06, without phonons or spin–orbit coupling, but for the values that name the coupling", "program": "dft", "known_error": "In our tests on 150 semiconductors to which it gave 1 to 4 eV, HSE06 missed the measured gap by 0.3 eV on average, and was up to about 1 eV too narrow in ionic ones."}, "notes": ["The change that spin–orbit coupling makes to the gap is from HSE06 made self-consistent with it.", "In our tests on 16 gaps under 4 eV, HSE06 with the coupling was 0.2 eV narrower than measured on average, and it can be 1 eV narrower in an ionic crystal."], "values": {"band_gap_eV": 1.87, "gap_type": "direct", "valence_top_at": "Γ", "conduction_bottom_at": "Γ", "least_direct_gap_eV": 1.87, "band_gap_with_spin_orbit_eV": 1.56, "least_direct_gap_with_spin_orbit_eV": 1.56}, "structure": {"cell": {"a": 6.135, "c": 11.895}, "sites": [["Zn", "2a", 0, 0, 0], ["In", "2b", 0, 0, 0.5], ["Ga", "2c", 0, 0.5, 0.25], ["Te", "8g", 0.227, 0.2507, 0.8619]], "relaxed_in": "r²SCAN+rVV10", "starting_structure": "a calculated one from the Open Quantum Materials Database"}, "ground_state": {"method": "r²SCAN+rVV10", "program": "dft", "energy_above_hull_meV_per_atom": 4, "band_gap_eV": 1.48, "band_gap_with_spin_orbit_eV": 1.21, "magnetic_order": "none"}, "run_times": {"this_property": ["HSE06 single point with band energies (7 atoms, 75 k-points, bands at 4 k-points): 48 s on 16 vCPUs (AMD EPYC).", "HSE06 single point (7 atoms, 16 k-points): 12 s on 16 vCPUs (AMD EPYC).", "HSE06+SOC single point (7 atoms, 16 k-points): 43 s on 16 vCPUs (AMD EPYC).", "Together these used 27 vCPU-minutes."]}}